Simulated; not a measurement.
{"formula": "CaIrIn3", "space_group": "Pnma", "property": "orbital make-up of the electronic states", "method": {"name": "r²SCAN, with Löwdin's projections of the states", "program": "our DFT code", "known_error": "In our tests on 61 crystals, our DFT code and VASP agreed within 0.05 eV on a centre and 1 point on a share nine times in ten, but another choice of orbitals often changes a share by 10 to 60% of itself, and typically moves a centre by 0.1 eV, or by 0.3 for an early metal's d and 0.7 for a metal's p."}, "notes": ["Our DFT code projects the states on free atoms' orbitals, made orthogonal by Löwdin's method, and our own script averages over energy, so counts and shares are approximate.", "A shell's centre is the mean energy of the middle 80% of its filled states, over all its element's atoms, and its marks are the means around their 10% and 90% points. Its count includes its share of the bonds, so a formally empty shell has one too.", "Energies are from the Fermi level, and states are counted down to −12 eV, or −17 for In 5s and In 5p. A shell may have gaps between its marks, so its centre is a mean and needn't be a level. Weight in a distant band can pull a mark far out, and the centre too.", "Densities of states are of both spins, and are converged to about 5%, except beside narrow peaks and in dips. Those at the Fermi level are averaged over about 0.1 eV, so beside a steep edge they take in its tail.", "The rest of the states lies in shells that aren't named, such as most elements' outer s, or in no orbital, as between the atoms. Most metals' empty p shells aren't projected on, so their neighbours' counts and shares take in part of that weight.", "The empty d shell of Ca is projected on for the shares, and not for the counts.", "The d shell of Ca is wide enough to take in part of the neighbours' states, so its weight at the Fermi level can be too high.", "These states are calculated without spin–orbit coupling, which would split In 5p and Ir 5d."], "structure": {"cell": {"a": 9.083, "b": 4.397, "c": 11.777}, "sites": [["Ca", "4c", 0.2025, 0.25, 0.0009], ["Ir", "4c", 0.1194, 0.25, 0.643], ["In", "4c", 0.0563, 0.25, 0.4165], ["In", "4c", 0.348, 0.25, 0.2882], ["In", "4c", 0.4005, 0.25, 0.7045]], "relaxed_in": "r²SCAN", "starting_structure": "a calculated one from the Alexandria database"}, "values": {"filled_shells": {"Ir 5d": {"electrons_per_atom": 8.2, "centre_eV": -2.38, "lower_mark_eV": -4.1, "upper_mark_eV": -0.9}, "In 5s": {"electrons_per_atom": 1.2, "centre_eV": -5.64, "lower_mark_eV": -8.6, "upper_mark_eV": -1.9}, "In 5p": {"electrons_per_atom": 2.2, "centre_eV": -2.99, "lower_mark_eV": -7.1, "upper_mark_eV": -0.4}}, "states_at_the_fermi_level_per_eV_per_atom": 0.49, "mean_states_per_eV_per_atom_in_ranges_from_the_fermi_level": {"−1.5 to 0 eV": 0.55, "−0.3 to 0 eV": 0.54, "0 to 0.3 eV": 0.43, "0 to 1.5 eV": 0.36}, "shares_at_the_fermi_level_percent": {"In 5p": 51, "Ir 5d": 22, "Ca 3d": 15, "In 5s": 6, "the rest": 6}, "states_at_the_fermi_level_per_eV_per_atom_of_its_element": {"Ca 3d": 0.36, "Ir 5d": 0.52, "In 5s": 0.048, "In 5p": 0.42}}, "ground_state": {"method": "r²SCAN", "program": "our DFT code", "energy_above_hull_meV_per_atom": 35, "magnetic_order": "none"}, "notes_on_the_results": {"notes": ["Within 1.5 eV of the Fermi level the density of states, per eV and atom and averaged over about 0.1 eV, is highest (0.70) at −0.85 eV. Within 1.5 eV of the Fermi level it is lowest (0.24) at +0.65 eV."]}, "run_times": {"this_property": ["Our DFT code, r²SCAN single point with density of states, 2 runs (20 atoms, 96 k-points, 720-point k-mesh for the density of states): 95 s to 2.1 min each on 16 vCPUs (Intel Xeon).", "Of these, the runs added for the analysis of the shells (methods run: r²SCAN) used 25 vCPU-minutes.", "Of these, the runs added for the analysis of the Fermi level (methods run: r²SCAN) used 33 vCPU-minutes.", "A calculation may also rest on runs that weren't added for it."]}}